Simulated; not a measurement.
{"formula": "FeNi2Al4", "space_group": "R-3m", "property": "electric field gradients and quadrupole couplings", "method": {"name": "r²SCAN", "program": "our DFT code", "known_error": "In our tests on 74 crystals, none a known magnet or with a U, 83 quadrupole couplings lay typically 10% from the measured ones, but small ones can be far off, and in four salts with nearly degenerate d orbitals Fe's Mössbauer splittings were mostly 1.6 to 3 times too large."}, "notes": ["The gradients are for atoms at rest. Vzz is the tensor's principal value of largest size. A coupling is the size of eQVzz/h, for the isotope's tabulated quadrupole moment Q (Stone, IAEA, INDC(NDS)-0833, 2021). A site's number counts its element's sites in the structure's order.", "The gradient at Ni is less sure than the known error says. In our repeats of gradients over 0.3 × 10²¹ V/m² that passed our other checks, our DFT code's and VASP's sizes differed by over a quarter at 17 of 48 sites of Ni and 12 of 44 of Ir, against 4% of all others.", "The gradients are those of the magnetic state, whose order, uneven filling of the orbitals or slight distortion can give a site a gradient or an asymmetry that the structure's symmetry forbids. Where it makes a site's atoms differ, the largest is given. An NQR line leaves out the hyperfine field of that order, which would split it.", "The remaining notes are on the crystal's structure and ground state.", "r²SCAN puts the magnetic metals Cr, Fe and Co too low in energy beside many of their compounds, so one that has been made can seem unstable, most of all where that element is among its competing phases.", "A non-collinear magnetic order, of which none was calculated, may be lower.", "r²SCAN can give a metal moments that are too large, or that the real one lacks, and can choose the wrong order."], "caution": "Some of these results are doubtful; see the notes after them.", "structure": {"cell": {"a": 4.038, "c": 19.517}, "sites": [["Fe", "3a", 0, 0, 0], ["Ni", "6c", 0, 0, 0.2537], ["Al", "6c", 0, 0, 0.129], ["Al", "6c", 0, 0, 0.3803]], "relaxed_in": "r²SCAN", "starting_structure": "a calculated one from the Alexandria database"}, "values": {"sites": {"Fe": {"Vzz_1e21_V_per_m2": -4.05, "asymmetry": 0.34}, "Ni": {"Vzz_1e21_V_per_m2": 1.1, "asymmetry": 0.52, "isotope": "61Ni", "quadrupole_coupling_size_MHz": 4.32, "highest_NQR_line_MHz": 2.26}, "Al1": {"Vzz_1e21_V_per_m2": -2.45, "asymmetry": 0.09, "Vzz_axis": "along c (along its bonds to Fe and Ni)", "isotope": "27Al", "quadrupole_coupling_size_MHz": 8.67, "highest_NQR_line_MHz": 2.6}, "Al2": {"Vzz_1e21_V_per_m2": 2.45, "asymmetry": 0.26, "Vzz_axis": "along c (towards a neighbouring Ni)", "isotope": "27Al", "quadrupole_coupling_size_MHz": 8.67, "highest_NQR_line_MHz": 2.57}}}, "ground_state": {"method": "r²SCAN", "program": "our DFT code", "energy_above_hull_meV_per_atom": 19, "magnetic_order": "antiferromagnetic"}, "notes_on_the_results": {"notes": ["By Löwdin's projections, Al1's p orbital along the axis of Vzz holds 0.88 electrons, and the two across it 0.73 each on average; Al2's p orbital along the axis of Vzz holds 0.70 electrons, and the two across it 0.85 each on average. These counts move charge from anions to cations, so they compare only between sites with like neighbours, and to about 0.03 electron. In our tests an imbalance of under 0.2 electron followed the gradient poorly.", "At Fe and Ni, a coarser mesh of k-points may change the gradient by up to a quarter, or by 0.04 × 10²¹ V/m² where it is small.", "The remaining notes are on the crystal's structure and ground state.", "In its magnetic order, a distortion strains the crystal by up to 1.7% and shifts atoms by up to 0.06 Å, which is averaged out in the structure that is given."]}, "run_times": {"this_property": ["Our DFT code, r²SCAN single point with electric field gradients, 2 runs (14 atoms, spin-polarised): 35 s (490 k-points) and 75 s (1,008 k-points) on 16 vCPUs (AMD EPYC).", "Our DFT code, r²SCAN single point (14 atoms, 490 k-points, spin-polarised): 38 s on 16 vCPUs (AMD EPYC).", "Together these used 39 vCPU-minutes."]}}